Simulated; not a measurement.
{"formula": "SiO2", "space_group": "P4_32_12", "property": "vacancy", "of": {"defect": "O vacancy", "site": ["O", "8b", 0.1359, 0.2057, 0.1469], "charge": 0}, "method": {"name": "r²SCAN supercell, relaxed in a fixed cell", "program": "dft", "known_error": "In 25 pure metals the vacancy's energy was 0.3 eV from the measured one on average and up to 1.1 eV off, and O's in twelve oxides 0.8 eV and up to 1.9; no alloy or metallic compound was checked, and of magnetic compounds only two oxides, whose O vacancies were 0.3 and 0.9 eV too high."}, "notes": ["It is in a supercell of 72 atoms that repeats every 10.6 Å.", "In the compound the chemical potential of O is at most its element's, and wherever it is lower, the vacancy costs less by as much.", "Only the neutral defect was calculated, though in a crystal with a gap a charged one may cost less.", "An element's sites are numbered in the order in which the structure lists them.", "The remaining notes are on the crystal's structure and ground state.", "A real form can lie above another if it is made at high pressure or temperature. DFT can also misrank two forms, as r²SCAN puts rutile above anatase, and hcp Co above bcc.", "The gap in r²SCAN is typically 20 to 30% too narrow, by our tests."], "caution": "The crystal's structure or ground state is in some doubt; see the notes after the results.", "structure": {"cell": {"a": 7.527, "c": 8.645}, "sites": [["Si", "4a", 0.085, 0.085, 0], ["Si", "8b", 0.1194, 0.6749, 0.999], ["O", "8b", 0.0576, 0.3753, 0.404], ["O", "8b", 0.1191, 0.8836, 0.4521], ["O", "8b", 0.1359, 0.2057, 0.1469]], "relaxed_in": "r²SCAN", "starting_structure": "a measured one from the Crystallography Open Database"}, "values": {"formation_energy_with_its_atom_put_in_its_element_eV": 5.46, "the_same_with_no_atom_moved_eV": 6.82, "element_as": "O₂ molecules", "change_of_net_moment_muB": 0.0}, "ground_state": {"method": "r²SCAN", "program": "dft", "energy_above_hull_meV_per_atom": 11, "magnetic_order": "none"}, "notes_on_the_results": {"notes": ["Of the sites that DFT relaxed, the cheapest is O3.", "Relaxing moves the nearest atoms: 2 Si by 0.33 to 0.45 Å inwards. The distances that shorten by 0.4 Å or more, to under 3.6 Å, are 1 Si–Si from 3.17 to 2.41 Å, 3 O–Si from 3.88 to 3.25 Å, 2 O–Si from 4.10 to 3.41 Å, 1 O–Si from 4.17 to 3.58 Å, 1 O–O from 3.75 to 3.33 Å and 2 O–O from 4.15 to 3.58 Å.", "The crystal's gap in r²SCAN is 6.36 eV, and the vacancy leaves 2.0 electrons in it, about 0.6 eV above the valence band.", "A learned potential (PET-OMat) gave DFT its first guesses, and found no other low minimum by pushing the atoms around this vacancy. From the undistorted crystal, DFT reached the same energy. Also relaxed: O1, 0.02 eV higher (its largest move is O's 0.54 Å, its tightest new contact is Si–Si at 2.41 Å and its highest filled level lies about 0.5 eV above the valence band); O2, 0.15 eV higher (its largest move is O's 0.39 Å, its tightest new contact is Si–Si at 2.44 Å and its highest filled level lies about 0.5 eV above the valence band).", "The remaining notes are on the crystal's structure and ground state.", "The crystal lies 11 meV per atom above another structure of this formula, a measured one (COD 9005017) in space group P3_221."]}, "run_times": {"this_property": ["The learned potential PET-OMat, relaxations of a supercell with a vacancy (71 atoms, 3 defect positions): 3.3 min on 16 vCPUs (Intel Xeon).", "r²SCAN relaxation in a fixed cell, 7 runs (2×2×2 k-mesh): from 66 s (71 atoms, 7 steps) to 4.9 min (71 atoms, 11 steps) on 16 vCPUs, summing to 20 min.", "r²SCAN single point, 18 runs: from 10 s (71 atoms, 2×2×2 k-mesh) to 2.0 min (71 atoms, 2×2×2 k-mesh, spin-polarised) on 16 vCPUs, summing to 19 min.", "r²SCAN single point, 2 runs (36 atoms): 13 s (32 k-points) and 15 s (16 k-points) on 4 vCPUs (Intel Xeon 6975P-C).", "Together these used 11 vCPU-hours.", "Its runs, timed or not, include those on the perfect crystal, but not any shared ones behind its element's energy."]}}